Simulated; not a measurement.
{"material": "amorphous Hf₂In₂O₇ on GaN", "family": "amorphous insulators on GaN and silicon carbide", "design": {"channel": "GaN", "host": "In", "guest": "Hf", "share": 0.5, "nitrogen": 0}, "what": "band alignment of amorphous Hf₂In₂O₇ on GaN(0001)", "method": "The line-up is the mean of 10 stacks in r²SCAN, and the insulator's edges are the median of 6 vibrating cells in dielectric-dependent PBE0. All were quenched with the learned potential PET-MAD. The channel's edges are HSE06's, with spin–orbit coupling. The code is our DFT code, but for the channel's lattice and spin–orbit shift and the permittivity, which are VASP's. The interfaces are abrupt, with no interlayer. A stack has a gap if r²SCAN gives it over 0.3 eV at its one k-point. The others are averaged in, and the barriers are unsound if they are the majority. The optical permittivity is from r²SCAN in VASP.", "check_against_measurements": {"summary": "Barriers for holes were compared with 18 photoemission values from three groups, mostly of simple oxides on GaN. A change of insulator within one group's values was 0.63 eV off, against 1.03 eV for predicting no change, but among the metal oxides alone it was hardly better than predicting no change. Barriers for electrons failed the same check (1.6 eV off, no better than no change), and oxynitrides, the interface's own dipole and the other properties are unchecked.", "properties": {"barrier for holes": {"bar": "missed, with an error in a change of 0.63 eV, where 0.5 was allowed and predicting no change gives 1.03", "least_change_taken_as_resolved": "0.65 eV"}}, "failed": {"barrier for electrons": "an error in a change of 1.63 eV, against a bar of 0.50 and 1.60 for predicting no change"}}, "known_limit": "Against 12 measured cases on GaN and SiC, ten of this method's conduction edges were within about 0.8 eV, as often high as low. MgO's was about 3 eV too low, and that of an oxide of Al and Ti 1.5 eV too high. So a change in the barrier for electrons between insulators was no better than predicting none.", "caveats": ["By our own rule, a cell is partly crystallised if its cations' strongest Bragg peak is over half a perfect crystal's. Glassy ones have 0.15 to 0.4 of it, and some lie between.", "The hybrid's gaps of these glasses can miss those of real films by about 2 eV either way. Silica's is 9.9 eV against a measured 8.9 (Afanas'ev and Stesmans, 2000), and MgO's barriers on GaN are 2.3 eV for holes and 0.1 for electrons, against a measured 1.2 and 2.8 (Supardan and colleagues, 2019)."], "against_photoemission": "This very pair wasn't compared. In the check's HfO₂ on GaN, the barrier for holes is 0.31 eV above the median of 2 series of measurements (whose values span 1.3 eV). This design may miss by another amount.", "percent_of_stacks_with_a_gap": 100.0, "channel_gap_ev": 3.154, "values": {"electron_barrier_ev": -0.041, "hole_barrier_ev": 1.134, "insulator_gap_ev": 4.247, "density_g_cm3": 7.991, "optical_permittivity": 4.172}, "standard_errors_of_sampling": {"electron_barrier_ev": 0.11, "hole_barrier_ev": 0.098, "insulator_gap_ev": 0.093, "density_g_cm3": 0.052, "optical_permittivity": 0.042}, "partly_crystallised_but_counted_with_the_rest": {"stacks": "0 of 10", "cells_of_the_glass": "0 of 6"}, "definitions": "The barrier for holes is the channel's valence edge less the insulator's, and that for electrons is the insulator's conduction edge less the channel's. By our own rule, the glass's valence edge passes over one filled level for every 20 anions, which in oxides usually puts it 0.2 to 0.7 eV under the highest, and with nitrogen can put it further. Its conduction edge passes over up to as many empty levels that are spread over fewer than ten atoms.", "run_times": ["r²SCAN and HSE06 on the channel's crystal in our DFT code (4 atoms): 11 s on 16 vCPUs (Intel Xeon).", "melt, quench and vibrations of the glass with PET-MAD, 6 runs (110 atoms): 1,872 to 2,342 s each on 4 vCPUs (AMD EPYC).", "r²SCAN relaxation of the glass in our DFT code, 6 runs (110 atoms): 226 to 699 s each on 16 vCPUs (Intel Xeon).", "levels of the glass in our DFT code, once with HSE06 and twice with dielectric-dependent PBE0, 6 runs (110 atoms): 588 to 1,916 s each on 16 vCPUs (AMD EPYC, Intel Xeon).", "melt and quench of the insulator on the channel with PET-MAD, 10 runs (287 atoms): 1,020 to 1,874 s each on 16 vCPUs (AMD EPYC, Intel Xeon).", "r²SCAN relaxation of the stack in our DFT code, 10 runs (377 atoms): 454 to 1,909 s each on 16 vCPUs (Intel Xeon)."]}